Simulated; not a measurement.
{"formula": "Ca3IrAl3Ge2", "space_group": "P-62m", "property": "Bader charges", "method": {"name": "r²SCAN, with Bader's analysis of the density", "program": "our DFT code", "known_error": "In our tests on over 100 crystals, our DFT code's and VASP's mean charges of an element differed by 0.01 e in the median, and by about 0.3 e at most, in perchlorates, where our DFT code's match a calculation with all the electrons."}, "notes": ["A Bader charge is not an oxidation state: in a salt it's usually smaller, and in an alloy it also counts how the atoms share the space.", "Our own script averages the atoms' charges, and gives any maximum of the density on a bond between two like atoms of a non-metal or metalloid to those atoms.", "Electrons between the atoms, as in an electride, count as an atom's unless the density has a maximum there.", "The values leave out spin–orbit coupling."], "values": {"mean_charges_e": {"Ca": 1.33, "Ir": -3.76, "Al": 1.28, "Ge": -2.04}, "mean_basin_volumes_Å3": {"Ca": 13.3, "Ir": 39.3, "Al": 11.8, "Ge": 33.2}}, "structure": {"cell": {"a": 6.939, "c": 4.34}, "sites": [["Ca", "3f", 0.4225, 0, 0], ["Ir", "1a", 0, 0, 0], ["Al", "3g", 0.7729, 0, 0.5], ["Ge", "2d", "1/3", "2/3", 0.5]], "relaxed_in": "r²SCAN", "starting_structure": "a calculated one from the Alexandria database"}, "ground_state": {"method": "r²SCAN", "program": "our DFT code", "energy_above_hull_meV_per_atom": 75, "magnetic_order": "none"}, "run_times": {"this_property": ["Our DFT code, r²SCAN single point with Bader charges (9 atoms, 588 k-points): 28 s on 4 vCPUs (AMD EPYC)."]}}